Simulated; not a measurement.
{"formula": "RbIn2NpCl6", "space_group": "R3", "property": "magnetic ordering temperature, exchange couplings and magnons", "method": {"name": "r²SCAN+U (U = 1 eV on Np) fit to collinear orders' energies, with a classical Monte Carlo", "program": "The DFT code and UppASD 6.0.2", "known_error": "Our tests had too few crystals with such spins to give its error."}, "notes": ["These values belong to the calculated collinear order, which may well not be the real one, and another order would have others.", "The couplings are from the energies of collinear orders, with the relaxed crystal held. 10 runs were made, in cells of up to 40 atoms. The k-meshes have 12 to 18 points.", "The remaining notes are on the crystal's structure and ground state.", "The ground state's moments on neptunium are the spins alone, without the orbital moments that spin–orbit coupling brings. The real moments on neptunium, and their order, may be quite different, or they may vanish.", "r²SCAN+U can choose the wrong magnetic order, or give one to a crystal that really has none."], "caution": "Some of these results are doubtful; see the notes after them.", "structure": {"cell": {"a": 8, "c": 19.24}, "sites": [["Rb", "3a", 0, 0, 0], ["In", "3a", 0, 0, 0.2207], ["In", "3a", 0, 0, 0.7291], ["Np", "3a", 0, 0, 0.517], ["Cl", "9b", 0.0763, 0.3411, 0.1135], ["Cl", "9b", 0.079, 0.6737, 0.2816]], "relaxed_in": "r²SCAN+U (U = 1 eV on Np)", "starting_structure": "a calculated one from the Alexandria database"}, "values": {"curie_temperature_K": null}, "ground_state": {"method": "r²SCAN+U", "program": "dft", "energy_above_hull_meV_per_atom": 60, "magnetic_order": "ferromagnetic", "kind_of_order_is_decided_in_this_method": false}, "notes_on_the_results": {"notes": ["Because of the f moments of Np, none of the figures below is given as a value.", "They are fitted to E = −Σ J e·e over pairs of unit vectors, so a positive J favours parallel spins. There are 2 couplings, out to 8.0 Å, which take in those of longer bonds. The fit misses the energies by 0.00 meV per spin, where those energies span 0.04 meV per spin. The spins are Np 4.0 μB, by the orders' net moments. Spin–orbit coupling is left out, and the functional describes the f moments of Np badly, so what follows may be far from the truth.", "No coupling reaches 0.01 meV, so its spins are as good as free, and there are no values.", "The remaining notes are on the crystal's structure and ground state.", "The magnetic order is undecided, since the lowest states are too close to rank with confidence. The spins lie 7.9 Å or more apart and hardly couple, so they would be paramagnetic at all but the lowest temperatures."]}, "run_times": {"this_property": ["r²SCAN+U single point, 8 runs (spin-polarised): from 39 s (20 atoms, 18 k-points) to 4.4 min (40 atoms, 12 k-points) on 16 vCPUs (Intel Xeon), summing to 17 min.", "r²SCAN+U single point, 2 runs (20 atoms, 16 k-points, spin-polarised): 1.9 to 2.2 min each on 4 vCPUs (Intel Xeon).", "Together these used 4.8 vCPU-hours."]}}